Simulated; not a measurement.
{"formula": "Y6NiRu", "space_group": "Pmc2_1", "property": "electric field gradients and quadrupole couplings", "method": {"name": "r²SCAN", "program": "our DFT code", "known_error": "In our tests on 74 crystals, none a known magnet or with a U, 83 quadrupole couplings lay typically 10% from the measured ones, but small ones can be far off, and in four salts with nearly degenerate d orbitals Fe's Mössbauer splittings were mostly 1.6 to 3 times too large."}, "notes": ["The gradients are for atoms at rest. Vzz is the tensor's principal value of largest size. A coupling is the size of eQVzz/h, for the isotope's tabulated quadrupole moment Q (Stone, IAEA, INDC(NDS)-0833, 2021). A site's number counts its element's sites in the structure's order.", "The gradient at Ni is less sure than the known error says. In our repeats of gradients over 0.3 × 10²¹ V/m² that passed our other checks, our DFT code's and VASP's sizes differed by over a quarter at 17 of 48 sites of Ni and 12 of 44 of Ir, against 4% of all others.", "The gradients are those of the magnetic state, whose order, uneven filling of the orbitals or slight distortion can give a site a gradient or an asymmetry that the structure's symmetry forbids. Where it makes a site's atoms differ, the largest is given. An NQR line leaves out the hyperfine field of that order, which would split it."], "caution": "Some of these results are doubtful; see the notes after them.", "structure": {"cell": {"a": 9.445, "b": 6.392, "c": 7.105}, "sites": [["Y", "2a", 0, 0.1095, 0], ["Y", "2b", 0.5, 0.3851, 0.0843], ["Y", "4c", 0.1841, 0.4255, 0.3653], ["Y", "4c", 0.3186, 0.0702, 0.7165], ["Ni", "2a", 0, 0.3016, 0.6516], ["Ru", "2b", 0.5, 0.2156, 0.4292]], "relaxed_in": "r²SCAN", "starting_structure": "a guess, made by putting other elements into another crystal's structure, and relaxing or resizing it with learned potentials"}, "values": {"sites": {"Y1": {"Vzz_1e21_V_per_m2": 4.59, "asymmetry": 0.94}, "Y2": {"Vzz_1e21_V_per_m2": -3.04, "asymmetry": 0.61}, "Y3": {"Vzz_1e21_V_per_m2": -4.48, "asymmetry": 0.16}, "Y4": {"Vzz_1e21_V_per_m2": 5.0, "asymmetry": 0.8}, "Ni": {"Vzz_1e21_V_per_m2": 4.76, "asymmetry": 0.43, "Vzz_axis": "along c", "isotope": "61Ni", "quadrupole_coupling_size_MHz": 18.7, "highest_NQR_line_MHz": 9.61}, "Ru": {"Vzz_1e21_V_per_m2": 6.44, "asymmetry": 0.61, "isotope": "101Ru", "quadrupole_coupling_size_MHz": 71.7, "highest_NQR_line_MHz": 20.2}}}, "ground_state": {"method": "r²SCAN", "program": "our DFT code", "energy_above_hull_meV_per_atom": 14, "magnetic_order": "ferromagnetic", "kind_of_order_is_decided_in_this_method": false}, "notes_on_the_results": {"notes": ["By Löwdin's projections, Ni's d orbitals hold 8.87 electrons, and dxy + dx²−y² − (dxz + dyz)/2 − dz² is +0.02, with z along the axis of Vzz. These counts move charge from anions to cations, so they compare only between sites with like neighbours, and to about 0.03 electron. A positive imbalance makes Vzz more positive, but uneven p orbitals, which aren't counted, often outweigh it.", "At Y1, Y2, Y3, Y4 and Ru, a coarser mesh of k-points may change the gradient by up to a quarter, or by 0.04 × 10²¹ V/m² where it is small.", "Where the asymmetry is near 1, Vzz's sign and axis say little.", "The remaining notes are on the crystal's structure and ground state.", "DFT often gives a metal weak moments that the real one lacks, so this one's may not be real."]}, "run_times": {"this_property": ["Our DFT code, r²SCAN single point with electric field gradients, 2 runs (16 atoms, spin-polarised): 2.2 min (240 k-points) and 3.9 min (448 k-points) on 16 vCPUs (AMD EPYC).", "Our DFT code, r²SCAN single point (16 atoms, 240 k-points, spin-polarised): 3.2 min on 16 vCPUs (AMD EPYC).", "Together these used 2.5 vCPU-hours."]}}